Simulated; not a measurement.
{"molecule": "WHEt5", "what": "The cross section and rate for the ionisation of pentaethylhydridotungsten by electrons, with its polarisability, in the gas", "formula": "C10H26W", "ligands": {"Et": "ethyl"}, "about": "Each species is calculated as one molecule in vacuum, in its lowest form found. Molecules are chosen to fill series, and some have never been made.", "note": "WHEt5 has 1 further W–H contact at a bonding distance (2.16 Å).", "series": ["The ions of WHX5, in the gas"], "method": {"structure": "The lowest form found of the neutral, a singlet, from starts that the learned potential OrbMol-v2 proposed. It was relaxed in ωB97X-D3(BJ), in PySCF.", "cross_section": "The binary-encounter-Bethe (BEB) model of Kim and Rudd (Phys. Rev. A 50, 3954), a formula with no fitted constant, on the binding and kinetic energies of Hartree–Fock orbitals from PySCF 2.15.1. Those are in def2-TZVP. The level with the largest share (98%) of the orbital that ωB97X-D3(BJ)'s ion lacks is moved to ωB97M-V's vertical ionisation energy, as is any that lies above that, and the others keep Hartree–Fock's energies, which are often too deep. The rates depend strongly on those levels, so they're rougher than the peak. It's the total over all the ions that a collision gives, but leaves out excitation followed by autoionisation. Orbitals of like energies are listed together. Atoms beyond Ne have that basis uncontracted, and SBKJC core potentials, after Huo and Kim (Chem. Phys. Lett. 319, 576). Ionisation from those cores is left out.", "on_G₀W₀'s_levels": "The same sum, on ωB97X-D3(BJ)'s orbitals in that basis, with their binding energies from PySCF's G₀W₀ (density-fitted, by analytic continuation), and with no level moved. Each estimates a band of the photoelectron spectrum, without spin–orbit coupling, though beyond about 20 eV a real band often breaks up into satellites. Levels that DFT puts deeper than 40 eV only keep DFT's energies, and are marked so. A level's make-up is Löwdin's, in the free atoms' orbitals.", "dipole_and_polarisability": "ωB97M-V without its VV10 term, in PySCF, with all electrons in x2c-TZVPPall and diffuse functions. The polarisability is the electronic part alone, from the dipole in small static fields."}, "checks_against_measurements": ["On 1 measured peak cross section of a transition metal's compound, BEB on Hartree–Fock's levels is off by 0.30 Å² (2.0%), but that is too few to judge. BEB on G₀W₀'s levels is off by 9.7%.", "The rates, and the cross sections away from the peak, aren't checked.", "On 23 measured first photoelectron bands of transition metals' compounds (mostly closed shells), G₀W₀ is off by a mean of 0.25 eV (2.6%) and at most 0.7 eV, which passes the limit of 5% that was set beforehand. Their deeper levels aren't checked.", "On 16 measured polarisabilities (of hydrides, halides, three metallocenes and OsO4), ωB97M-V is off by a mean of 0.31 Å³ (3.6%), which passes the limit of 6% that was set beforehand, as do its trends. It had no case like this one, so this counts as unchecked."], "doubts": ["Some of these results are doubtful; see the notes after them."], "vertical_ionisation_energy_eV": {"ωB97M-V": 8.45, "PBE0-D3(BJ)": 8.08, "r²SCAN-D4": 7.85, "B2GP-PLYP-D3(BJ)": 8.49}, "Hartree–Fock_orbitals_[binding_eV,kinetic_eV,electrons]": [[9.4, 33.2, 2, "moved to the ionisation energy"], [9.9, 36.3, 2], [10.4, 33.6, 2], [10.9, 35.1, 4], [11.9, 28.1, 2], [12.8, 29.4, 4], [13.3, 29.2, 4], [13.7, 29.9, 6], [14.0, 30.8, 4], [14.2, 31.0, 2], [14.9, 27.2, 2], [15.4, 26.0, 6], [16.0, 25.2, 4], [16.6, 23.5, 4], [16.8, 22.6, 2], [17.4, 22.3, 2], [22.3, 33.7, 6], [22.7, 32.6, 4], [27.3, 34.8, 8], [28.2, 32.8, 2], [54.3, 49.9, 6], [94.7, 36.8, 2], [305.1, 435.9, 20]], "BEB_cross_section_Å²": {"10 eV": 0.317, "12 eV": 1.38, "15 eV": 4.45, "20 eV": 12.1, "30 eV": 23.2, "50 eV": 32.1, "70 eV": 33.9, "100 eV": 32.9, "200 eV": 25.9, "500 eV": 15.0, "1000 eV": 9.09}, "its_peak": {"eV": 72, "Å²": 33.9}, "BEB_rate_coefficient_for_Maxwellian_electrons_m³_per_s": {"kT = 2 eV": {"value": 8.3e-16, "with_the_methods'_highest_and_lowest_ionisation_energies": [8.3e-16, 1e-15]}, "kT = 3 eV": {"value": 6.6e-15, "with_the_methods'_highest_and_lowest_ionisation_energies": [6.6e-15, 7.3e-15]}, "kT = 5 eV": {"value": 4.4e-14, "with_the_methods'_highest_and_lowest_ionisation_energies": [4.3e-14, 4.6e-14]}, "kT = 10 eV": {"value": 2.3e-13, "with_the_methods'_highest_and_lowest_ionisation_energies": [2.3e-13, 2.4e-13]}}, "on_G₀W₀'s_levels": {"G₀W₀_levels_[binding_eV,kinetic_eV,electrons,make-up]": [[8.6, 34.0, 2, "57% C 2p, 21% H 1s"], [8.9, 37.6, 2, "53% C 2p, 30% W 5d"], [9.2, 34.5, 2, "42% C 2p, 31% W 5d"], [9.7, 36.1, 4, "52% C 2p, 29% W 5d"], [10.8, 28.8, 2, "43% C 2p, 39% H 1s"], [11.7, 30.6, 2, "53% C 2p, 43% H 1s"], [11.9, 29.7, 2, "52% C 2p, 46% H 1s"], [12.3, 29.7, 4, "55% C 2p, 41% H 1s"], [12.6, 30.3, 6, "64% C 2p, 31% H 1s"], [12.9, 31.7, 6, "69% C 2p, 24% H 1s"], [13.8, 28.0, 2, "64% C 2p, 31% H 1s"], [14.1, 26.8, 4, "66% C 2p, 28% H 1s"], [14.4, 26.2, 2, "66% C 2p, 29% H 1s"], [14.7, 25.8, 4, "65% C 2p, 28% H 1s"], [15.2, 23.6, 6, "62% C 2p, 30% H 1s"], [15.8, 22.6, 2, "62% C 2p, 28% H 1s"], [19.6, 34.5, 6, "38% C 2s, 36% H 1s"], [19.9, 33.4, 4, "37% C 2s, 36% H 1s"], [23.5, 35.6, 8, "60% C 2s, 30% H 1s"], [24.2, 33.4, 2, "57% C 2s, 29% H 1s"], [48.6, 49.9, 6, "97% W 5p", "DFT's"], [84.5, 37.3, 2, "94% W 5s", "DFT's"], [279.2, 435.5, 20, "99% C 1s", "DFT's"]], "BEB_cross_section_Å²": {"10 eV": 0.647, "12 eV": 2.37, "15 eV": 7.04, "20 eV": 16.3, "30 eV": 28.9, "50 eV": 38.1, "70 eV": 39.6, "100 eV": 37.9, "200 eV": 29.3, "500 eV": 16.9, "1000 eV": 10.2}, "its_peak": {"eV": 68, "Å²": 39.6}, "BEB_rate_coefficient_for_Maxwellian_electrons_m³_per_s": {"kT = 2 eV": 1.3e-15, "kT = 3 eV": 9.9e-15, "kT = 5 eV": 6e-14, "kT = 10 eV": 2.9e-13}, "agreement": "Its first level, at 8.57 eV, is 1% above ωB97M-V's vertical ionisation energy without its spin–orbit shift. Its peak is 17% above that on Hartree–Fock's levels, and its rate at kT = 3 eV is 50% above theirs."}, "in_ωB97M-V": {"dipole_moment_D": 1.13, "mean_polarisability_Å³": 26.6}, "atoms_in_ωB97X-D3(BJ)_Å": "W 0.000 0.000 0.000; H -1.020 -1.332 -0.140; C 1.927 -0.909 -2.219; C 0.465 -1.103 -1.802; H 2.616 -1.150 -1.392; H 2.148 0.120 -2.539; H 2.193 -1.576 -3.057; H -0.218 -0.717 -2.579; H 0.262 -2.177 -1.719; C -0.320 1.852 -2.668; C 0.369 1.662 -1.317; H -1.401 1.644 -2.615; H 0.104 1.182 -3.430; H -0.206 2.883 -3.045; H 1.455 1.806 -1.426; H 0.046 2.471 -0.627; C 2.818 0.991 0.987; C 1.360 0.848 1.437; H 3.282 0.005 0.824; H 3.427 1.512 1.745; H 2.915 1.556 0.049; H 0.903 1.856 1.545; H 1.326 0.395 2.438; C -3.038 0.018 1.207; C -1.977 0.692 0.344; H -3.186 -1.030 0.904; H -4.013 0.531 1.138; H -2.751 0.016 2.271; H -2.320 0.746 -0.710; H -1.838 1.748 0.657; C -0.053 -1.671 1.997; C 0.915 -1.780 0.843; H -0.775 -2.496 2.045; H -0.711 -0.748 1.895; H 0.422 -1.519 2.978; H 0.811 -2.713 0.280; H 1.964 -1.646 1.139", "notes_on_the_results": {"doubts": ["In B2GP-PLYP-D3(BJ), WHEt5⁺ at the neutral's structure slid away from the electronic state that it started in."]}, "run_times": ["ωB97X-D3(BJ) relaxations of a neutral species, with its vibrations, and its single points in four functionals and with spin–orbit coupling, and its ions at that structure, its Hartree–Fock orbitals and its dipole in small fields, in PySCF (37 atoms): 3,509 s on 16 vCPUs (AMD EPYC).", "ωB97X-D3(BJ) single points of a neutral and its cation, with the neutral's Hartree–Fock orbitals and G0W0 levels, in PySCF (37 atoms): 613 s on 16 vCPUs (AMD EPYC)."]}